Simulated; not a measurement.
{"formula": "BiGaSe3", "space_group": "Ama2", "property": "band gap under pressure", "method": {"name": "r²SCAN+rVV10, from cells of slightly less and more volume with the shape and atoms relaxed, at 0 K", "program": "dft", "known_error": "In our tests of r²SCAN on nine mostly stiff crystals without moments, the gap's dE/d ln V was on average 1.0 eV from the measured one and its dE/dP 7 meV per GPa, though a soft crystal's error per GPa can be many times that."}, "notes": ["Its molecules, chains or layers are only weakly bound to one another, so the modulus, and any slope per GPa, is rough.", "The slopes leave out spin–orbit coupling, which can change them.", "The remaining notes are on the crystal's structure and ground state.", "Without spin–orbit coupling, the gap in r²SCAN+rVV10 of a compound of Pb, Bi or Po can be far wider than the real one, as it is in PbTe and Bi₂Te₃.", "With spin–orbit coupling a gap in r²SCAN+rVV10 is usually too narrow, so it needn't be nearer the real one than the gap without."], "caution": "Some of these results are doubtful; see the notes after them.", "values": {"gap_slope_with_pressure_meV_per_GPa": 9.8, "gap_slope_with_log_volume_eV": -0.22, "least_direct_gap_slope_with_log_volume_eV": 2.42, "hydrostatic_bulk_modulus_GPa": 22.8}, "structure": {"cell": {"a": 4.016, "b": 22.262, "c": 6.473}, "sites": [["Bi", "4b", 0.25, 0.162, 0], ["Ga", "4b", 0.25, 0.3841, 0.0516], ["Se", "4b", 0.25, 0.0681, 0.7096], ["Se", "4b", 0.25, 0.2865, 0.2119], ["Se", "4b", 0.25, 0.4114, 0.6987]], "relaxed_in": "r²SCAN+rVV10", "starting_structure": "a calculated one from the Alexandria database"}, "ground_state": {"method": "r²SCAN+rVV10", "program": "dft", "energy_above_hull_meV_per_atom": 35, "band_gap_eV": 1.55, "band_gap_with_spin_orbit_eV": 1.21, "magnetic_order": "none"}, "notes_on_the_results": {"notes": ["With 2% less and more volume (steps of 0.02 in ln V), and the shape and atoms relaxed, the pressure changes by +0.51 and −0.40 GPa, which is a bulk modulus of 22.8 GPa. Each 1% of volume changes a by 0.13%, b by 0.60% and c by 0.28%.", "The r²SCAN+rVV10 gap changes by +6 meV when squeezed and by −3 meV when stretched, so dE/d ln V is −0.22 eV and dE/dP is 9.8 meV per GPa. The two sides differ, so that slope is rough.", "The least direct gap changes by −46 meV when squeezed and by +51 meV when stretched, so its dE/d ln V is 2.42 eV and its dE/dP is −105.9 meV per GPa.", "In this method a strain lowers the structure's energy, so it is mechanically unstable, and these results are for it with its symmetry kept.", "A slope of under 1 eV in the volume is within the method's error, so even its sign is unsure."]}, "run_times": {"this_property": ["r²SCAN+rVV10 relaxation in a fixed cell, 6 runs (10 atoms, 144 k-points): from 26 s (4 steps) to 55 s (6 steps) on 16 vCPUs (AMD EPYC), summing to 3.9 min.", "r²SCAN+rVV10 single point with band energies, 3 runs (10 atoms, 36 k-points): from 46 s (bands at 32 k-points) to 69 s (bands at 40 k-points) on 4 vCPUs, summing to 2.8 min.", "Together these used 73 vCPU-minutes."]}}